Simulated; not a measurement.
{"formula": "Sc2Zr2BiAs", "space_group": "I4mm", "property": "optical response and colour of a metal", "method": {"name": "r²SCAN", "program": "dft", "known_error": "In our tests on 21 metals, its reflectance near 633 nm missed the measured one by 4 percentage points in the median, but by 19 to 28 in copper, TiN and AuAl₂, and in an earlier test by 38 in VN."}, "notes": ["The spectrum is that of independent particles, without local fields or spin–orbit coupling. The free electrons' damping isn't calculated, but taken as 0.1 eV. The transitions between bands are smeared by 0.1 eV, and their lifetimes, which would smooth peaks and dips, are left out.", "A reflectance is a flat surface's at normal incidence, and the colour is that of its mirror reflection in daylight. They and ε are means over polarisations. The film is free-standing and has that mean ε, and the sunlight is AM1.5G. The sphere is far smaller than the wavelength, and a value for a range is a mean over photon energy. The dip is the lowest clear local minimum from 390 to 750 nm, and its place is only rough.", "The lowest plasmon is taken as the first energy at which ε₁ rises through zero with an ε₂ under 2, or under 5 if that zero is sharp. The strongest peak of energy loss can lie far higher. Over 8 eV ε₁ often grazes zero, so the plasmon can be many eV wide, and another zero could have counted. Its energy hasn't been tested against measurement."], "structure": {"cell": {"a": 4.095, "c": 15.79}, "sites": [["Sc", "2a", 0, 0, 0], ["Sc", "2a", 0, 0, 0.3551], ["Zr", "4b", 0, 0.5, 0.1636], ["Bi", "2a", 0, 0, 0.8126], ["As", "2a", 0, 0, 0.5315]], "relaxed_in": "r²SCAN", "starting_structure": "a calculated one from the Open Quantum Materials Database"}, "values": {"unscreened_plasma_energy_of_free_electrons_eV": 3.24, "least_unscreened_plasma_energy_over_polarisations_eV": 2.3, "polarisation_of_plasmon_and_onset": "across c", "lowest_plasmon_eV": 16.7, "interband_onset_eV": null, "reflectance_percent": {"450 nm": 38, "550 nm": 44, "633 nm": 50, "650 nm": 49}, "permittivity_at_633_nm": {"ε1": 1.5, "ε2": 16}, "dip_in_reflectance": {"wavelength_nm": 440, "reflectance_percent": 38}, "interband_ε2": {"0.5 eV": 70, "0.75 eV": 49, "1 eV": 25, "1.25 eV": 20, "1.5 eV": 17, "2 eV": 15, "3 eV": 11, "5 eV": 11}, "colour_CIELAB": {"L*": 73, "a*": 2, "b*": 7, "C*": 7}, "sunlight_absorbed_by_an_opaque_piece_percent": 47, "daylight_through_a_10_nm_film_percent": 33, "width_of_hyperbolic_range_eV": 0.0, "absorption_of_a_small_sphere_in_water_um2_per_um3": {"400 to 700 nm": 17, "700 to 1350 nm": 6.6}, "mean_interband_ε2_from_800_to_2500_nm": 34}, "ground_state": {"method": "r²SCAN", "program": "dft", "energy_above_hull_meV_per_atom": 87, "magnetic_order": "none"}, "notes_on_the_results": {"notes": ["The free electrons' plasma energy is 3.24 eV (3.6 across c and 2.3 along c). The plasmon is given for light polarised across c, where the crystal conducts best. That polarisation's ε₁ first rises through zero at 2.13 eV, but with an ε₂ of 11 that is too damped to count as a plasmon. The lowest zero that is sharp, or has little loss, is the plasmon at 16.70 eV.", "For light polarised across c, the ε₂ of the transitions between bands is already over 1 at 0.3 eV, the lowest energy that is looked at, so no onset is given. A clear window, in which it stays under 1 just above the plasmon, is looked for only where the plasmon lies under 5 eV.", "At 633 nm, by axis, ε is −1.5 + 14i across c and 7.6 + 21i along c.", "The absorption of a small sphere of it in water has no strong, clear peak between 0.5 and 5 eV, but rises to 42 μm² per μm³ by 5 eV. The sphere's plasmon needs ε₁ near −3.5 and a small ε₂.", "From 0.38 eV to 2.13 eV, ε₁ is negative for one polarisation and positive for another, and that is the widest of several such stretches. But to count as hyperbolic it has to be larger in size than ε₂ in both, and no such range is 0.05 eV wide. Within that stretch it comes nearest at 1.13 eV, where ε is −14 + 24i across c and 9.1 + 16i along c."]}, "run_times": {"this_property": ["r²SCAN single point with independent-particle optics (6 atoms, 512 k-points, 98 bands, k·p interpolation between the k-points): 55 s on 4 vCPUs (AMD EPYC)."]}}